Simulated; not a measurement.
{"formula": "Ti3SiN4", "space_group": "Pm-3m", "property": "phonon-limited electrical resistivity", "method": {"name": "An attempt at harmonic phonons and their coupling to each spin's electrons by linear response in PBEsol, without spin–orbit coupling", "program": "dft", "known_error": "It leaves out magnons and disorder of the spins, and in our tests it gave 0.24 to 0.79 times the measured resistivities of seven magnets that are ordered at 300 K, and Fe's current a polarisation of 21%, against 77% measured in a film (arXiv:2412.20531)."}, "notes": ["It's in PBEsol since the DFT code's linear response in r²SCAN doesn't take magnets."], "caution": "The crystal's structure or ground state is in some doubt; see the notes after the results.", "values": {"resistivity_300K_microohm_cm": null}, "structure": {"cell": {"a": 4.228}, "sites": [["Ti", "3c", 0, 0.5, 0.5], ["Si", "1a", 0, 0, 0], ["N", "1b", 0.5, 0.5, 0.5], ["N", "3d", 0.5, 0, 0]], "relaxed_in": "r²SCAN", "starting_structure": "an ordered model of a disordered alloy, made by putting other elements into a structure from the Materials Project or the Crystallography Open Database and relaxing it with the learned potential PET-OMat"}, "ground_state": {"method": "r²SCAN", "program": "dft", "energy_above_hull_meV_per_atom": 467, "magnetic_order": "antiferromagnetic", "kind_of_order_is_decided_in_this_method": false}, "notes_on_the_results": {"notes": ["No value is given. PBEsol loses its moments, so the response would be of another state than the ground state's. Either state may be the real one.", "The remaining notes are on the crystal's structure and ground state.", "The magnetic order is undecided, since the lowest states are too close to rank with confidence. Only some starts reach its moments, and DFT often gives such a metal moments that the real one lacks, so this one's may not be real."]}, "run_times": {"this_property": ["PBEsol single point, 2 runs (16 atoms): 6 s (9×9×9 k-mesh) and 7 s (4×4×4 k-mesh, spin-polarised) on 4 vCPUs (AMD EPYC).", "PBEsol single point (16 atoms, 9×9×9 k-mesh, spin-polarised): 8 s on 16 vCPUs (AMD EPYC).", "PBEsol relaxation (16 atoms, 7×7×7 k-mesh, 5 steps): 10 s on 4 vCPUs (AMD EPYC).", "Together these used 3.7 vCPU-minutes."]}}